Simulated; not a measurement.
{"formula": "Sc4InN3", "space_group": "P6_3/mmc", "property": "optical response and colour of a metal", "method": {"name": "r²SCAN", "program": "dft", "known_error": "In our tests on 21 metals, its reflectance near 633 nm missed the measured one by 4 percentage points in the median, but by 19 to 28 in copper, TiN and AuAl₂, and in an earlier test by 38 in VN."}, "notes": ["The spectrum is that of independent particles, without local fields or spin–orbit coupling. The free electrons' damping isn't calculated, but taken as 0.1 eV. The transitions between bands are smeared by 0.1 eV, and their lifetimes, which would smooth peaks and dips, are left out.", "A reflectance is a flat surface's at normal incidence, and the colour is that of its mirror reflection in daylight. They and ε are means over polarisations. The film is free-standing and has that mean ε, and the sunlight is AM1.5G. The sphere is far smaller than the wavelength, and a value for a range is a mean over photon energy. The dip is the lowest clear local minimum from 390 to 750 nm, and its place is only rough.", "The lowest plasmon is taken as the first energy at which ε₁ rises through zero with an ε₂ under 2, or under 5 if that zero is sharp. The strongest peak of energy loss can lie far higher. Over 8 eV ε₁ often grazes zero, so the plasmon can be many eV wide, and another zero could have counted. Its energy hasn't been tested against measurement."], "structure": {"cell": {"a": 3.224, "c": 25.209}, "sites": [["Sc", "4e", 0, 0, 0.1492], ["Sc", "4f", "1/3", "2/3", 0.0497], ["In", "2c", "1/3", "2/3", 0.25], ["N", "2a", 0, 0, 0], ["N", "4f", "1/3", "2/3", 0.605]], "relaxed_in": "r²SCAN", "starting_structure": "a calculated one from the Open Quantum Materials Database"}, "values": {"unscreened_plasma_energy_of_free_electrons_eV": 3.82, "least_unscreened_plasma_energy_over_polarisations_eV": 0.92, "polarisation_of_plasmon_and_onset": "across c", "lowest_plasmon_eV": 13.22, "interband_onset_eV": null, "reflectance_percent": {"450 nm": 27, "550 nm": 36, "633 nm": 39, "650 nm": 40}, "permittivity_at_633_nm": {"ε1": -0.03, "ε2": 7.7}, "dip_in_reflectance": {"wavelength_nm": 440, "reflectance_percent": 26}, "interband_ε2": {"0.5 eV": 12, "0.75 eV": 9.9, "1 eV": 22, "1.25 eV": 20, "1.5 eV": 15, "2 eV": 7.4, "3 eV": 6.0, "5 eV": 7.3}, "plasmonic_quality_−ε1/ε2_at_633_nm": 0.0, "colour_CIELAB": {"L*": 66, "a*": 1, "b*": 12, "C*": 12}, "sunlight_absorbed_by_an_opaque_piece_percent": 53, "daylight_through_a_10_nm_film_percent": 50, "width_of_hyperbolic_range_eV": 0.51, "absorption_of_a_small_sphere_in_water_um2_per_um3": {"400 to 700 nm": 22, "700 to 1350 nm": 9.2}, "mean_interband_ε2_from_800_to_2500_nm": 16}, "ground_state": {"method": "r²SCAN", "program": "dft", "energy_above_hull_meV_per_atom": 0, "magnetic_order": "none"}, "notes_on_the_results": {"notes": ["The free electrons' plasma energy is 3.82 eV (4.6 across c and 0.9 along c). The plasmon is given for light polarised across c, where the crystal conducts best. That polarisation's ε₁ first rises through zero at 0.98 eV, but with an ε₂ of 20 that is too damped to count as a plasmon. The lowest zero that is sharp, or has little loss, is the plasmon at 13.22 eV.", "Up to 8 eV, the mean ε₂ of the transitions between bands has local peaks of 25 at 1.1 eV and 8.3 at 4.3 eV. For light polarised across c, the ε₂ of the transitions between bands is already over 1 at 0.3 eV, the lowest energy that is looked at, so no onset is given. A clear window, in which it stays under 1 just above the plasmon, is looked for only where the plasmon lies under 5 eV.", "At 633 nm, by axis, ε is −2.2 + 8.7i across c and 4.2 + 5.7i along c. Depending on the polarisation, it reflects 46% across c and 26% along c, a contrast of 20 points.", "Between 0.5 and 5 eV, a small sphere of it in water absorbs with its most prominent peak at 2.48 eV, where its cross-section for each volume is 25 μm² per μm³ and ε is 1.2 + 6.0i for the polarisation that absorbs most. By 5 eV that cross-section has risen further, to 49. The sphere's plasmon needs ε₁ near −3.5 and a small ε₂.", "From 0.3 eV, the lowest energy that is looked at, to 0.81 eV the crystal is hyperbolic: ε₁ is negative for one polarisation and positive for another, and in both larger in size than ε₂. The loss matters least at 0.60 eV, where ε is −45 + 19i across c and 27 + 9.2i along c. Its upper end is set by the negative ε₁, and just beyond it ε is −12 + 12i across c."]}, "run_times": {"this_property": ["r²SCAN single point with independent-particle optics (16 atoms, 392 k-points, 110 empty bands): 25 min on 4 vCPUs (AMD EPYC)."]}}